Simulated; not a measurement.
{"formula": "SrCaSe2", "space_group": "R-3m", "property": "infrared spectrum", "method": {"name": "r²SCAN+rVV10, from the harmonic vibrations at Γ and the Born charges, with the response to a field in r²SCAN", "program": "dft", "known_error": "In our tests of r²SCAN on 200 measured infrared and Raman lines of 41 crystals, half of the frequencies were within 1.6% and nine in ten within 7%, soft ones worst, but no intensity was compared with a measurement."}, "notes": ["By symmetry, the optical modes are A1g + Eg, seen in Raman spectra alone; and 2A2u + 2Eu, seen in infrared spectra alone.", "Only a few kinds of bond are examined in naming a mode's motion, so it may also stretch others.", "The lines are at their harmonic, transverse frequencies. Stability away from Γ wasn't calculated. Intensities are areas, averaged over directions and for a mole of the formula as it's written. A relative one has the largest as 100, and is null where symmetry forbids the line. Brackets give the direction of the field that is absorbed. Only the main shares of the kinetic energy are given.", "The remaining notes are on the crystal's structure and ground state.", "The gap in r²SCAN+rVV10 is typically 20 to 30% too narrow, by our tests."], "values": {"infrared_active_lines": 4, "strongest_line_cm-1": 170, "its_intensity_km_per_mol": 608, "total_intensity_km_per_mol": 984, "highest_polar_longitudinal_frequency_cm-1": 255, "lines": [{"frequency_cm-1": 121, "symmetry": "Eg", "relative_intensity": null, "raman_active": true, "kinetic_energy": "Se 100%"}, {"frequency_cm-1": 122, "symmetry": "Eu (⊥ c)", "relative_intensity": 9, "raman_active": false, "kinetic_energy": "Sr 65%, Ca 21%", "motion": "stretches Sr–Se"}, {"frequency_cm-1": 152, "symmetry": "A2u (∥ c)", "relative_intensity": 41, "raman_active": false, "kinetic_energy": "Sr 53%, Se 42%", "motion": "stretches Sr–Se"}, {"frequency_cm-1": 157, "symmetry": "A1g", "relative_intensity": null, "raman_active": true, "kinetic_energy": "Se 100%"}, {"frequency_cm-1": 170, "symmetry": "Eu (⊥ c)", "relative_intensity": 100, "raman_active": false, "kinetic_energy": "Ca 65%, Se 31%", "motion": "stretches Ca–Se"}, {"frequency_cm-1": 225, "symmetry": "A2u (∥ c)", "relative_intensity": 12, "raman_active": false, "kinetic_energy": "Ca 82%, Sr 16%", "motion": "stretches Ca–Se"}]}, "structure": {"cell": {"a": 4.295, "c": 21.062}, "sites": [["Sr", "3a", 0, 0, 0], ["Ca", "3b", 0, 0, 0.5], ["Se", "6c", 0, 0, 0.2456]], "relaxed_in": "r²SCAN+rVV10", "starting_structure": "a calculated one from the Alexandria database"}, "ground_state": {"method": "r²SCAN+rVV10", "program": "dft", "energy_above_hull_meV_per_atom": 10, "magnetic_order": "none"}, "notes_on_the_results": {"notes": ["The Born charges, as means over directions and each element's atoms, are 2.36 for Sr, 2.32 for Ca and −2.34 for Se."]}, "run_times": {"this_property": ["r²SCAN+rVV10 finite-difference Γ-point phonons with their ground state (4 atoms, 108 k-points): 21 s on 4 vCPUs (AMD EPYC).", "r²SCAN DFPT permittivity and Born charges with their ground state (4 atoms, 108 k-points, further k-points of its own for the field's response): 20 s on 4 vCPUs (AMD EPYC).", "Together these used 2.7 vCPU-minutes."]}}